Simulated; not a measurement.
{"formula": "Ni(IO3)2", "space_group": "P2_1", "property": "Bader charges", "method": {"name": "r²SCAN, with Bader's analysis of the density", "program": "our DFT code", "known_error": "In our tests on over 100 crystals, our DFT code's and VASP's mean charges of an element differed by 0.01 e in the median, and by about 0.3 e at most, in perchlorates, where our DFT code's match a calculation with all the electrons."}, "notes": ["Sites are numbered by element in the order of the structure's list, and are given only where an element's atoms differ by 0.05 e or more.", "A Bader charge is not an oxidation state: in a salt it's usually smaller, and in an alloy it also counts how the atoms share the space.", "Our own script averages the atoms' charges, and gives any maximum of the density on a bond between two like atoms of a non-metal or metalloid to those atoms.", "The values leave out spin–orbit coupling.", "The remaining notes are on the crystal's structure and ground state.", "r²SCAN can choose the wrong magnetic order, or give one to a crystal that really has none."], "caution": "The crystal's structure or ground state is in some doubt; see the notes after the results.", "values": {"mean_charges_e": {"Ni": 1.4, "I": 2.71, "O": -1.14}, "charges_of_unlike_sites_e": {"O1": -1.13, "O2": -1.15, "O3": -1.11, "O4": -1.17, "O5": -1.14, "O6": -1.13}, "mean_basin_volumes_Å3": {"Ni": 8.8, "I": 16.3, "O": 14.9}}, "structure": {"cell": {"a": 5.424, "b": 5.169, "c": 9.317, "beta": 90.19}, "sites": [["Ni", "2a", 0.2328, 0, 0.2458], ["I", "2a", 0.2612, 0.4258, 0.5682], ["I", "2a", 0.2693, 0.9056, 0.9004], ["O", "2a", 0.0182, 0.7621, 0.3708], ["O", "2a", 0.0891, 0.7067, 0.7764], ["O", "2a", 0.1519, 0.7804, 0.0697], ["O", "2a", 0.3375, 0.2061, 0.4214], ["O", "2a", 0.4432, 0.2208, 0.1048], ["O", "2a", 0.4718, 0.2784, 0.6982]], "relaxed_in": "r²SCAN", "starting_structure": "a calculated one from the Alexandria database"}, "ground_state": {"method": "r²SCAN", "program": "our DFT code", "energy_above_hull_meV_per_atom": 0, "magnetic_order": "antiferromagnetic"}, "notes_on_the_results": {"notes": ["The remaining notes are on the crystal's structure and ground state.", "Without a U, the gap in r²SCAN of a compound with moments on an open d shell can be several times too narrow."]}, "run_times": {"this_property": ["Our DFT code, r²SCAN single point with Bader charges (36 atoms, 72 k-points, spin-polarised): 2.2 min on 16 vCPUs (Intel Xeon)."]}}